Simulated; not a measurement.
{"formula": "Cs3NbCl7", "space_group": "P4/mbm", "property": "effective masses", "method": {"name": "r²SCAN+rVV10 without spin–orbit coupling or phonons, as the bare bands' conductivity masses, averaged over each edge's carriers at 300 K", "program": "The DFT code and BoltzTraP2 26.3.1", "known_error": "We have no test on magnets or on bands as narrow as its holes', whose masses depend strongly on the functional, and whose real carriers often hop as small polarons."}, "notes": ["A carrier's mass is the harmonic mean over directions.", "The distance to the next band is the least at one k-point, among the states within 0.1 eV of the edge.", "A density-of-states mass is that of one band with both spins which would hold as many carriers.", "Spin–orbit coupling splits a degenerate valence top, and can make the holes' density-of-states mass lighter.", "The moments are held in their order, which a real crystal may have lost at 300 K. Another order, even of nearly the same energy, can halve or double a heavy mass.", "Values are capped at 50 mₑ. A heavier mass is only rough, and the interpolation's noise can make it far too light.", "The remaining notes are on the crystal's structure and ground state.", "Without a U, the gap in r²SCAN+rVV10 of a compound with moments on an open d shell can be several times too narrow.", "r²SCAN+rVV10 can choose the wrong magnetic order, or give one to a crystal that really has none."], "caution": "Some of these results are doubtful; see the notes after them.", "values": {"electron_mass_mₑ": 3.0, "electron_masses_by_direction_mₑ": {"in the ab plane": 6.5, "along c": 1.4}, "electron_density_of_states_mass_mₑ": 1.9, "effective_density_of_conduction_states_at_300_K_per_cm3": 6.8e+19, "conduction_bottom_at": "Γ", "distance_to_the_next_conduction_band_of_its_spin_eV": 0.0, "distance_to_the_conduction_bottom_of_the_other_spin_eV": 0.45, "hole_mass_mₑ": 18, "hole_masses_by_direction_mₑ": {"in the ab plane": "over 50", "along c": 6.5}, "hole_density_of_states_mass_mₑ": 8.8, "effective_density_of_valence_states_at_300_K_per_cm3": 6.5e+20, "valence_top_at": "M", "distance_to_the_next_valence_band_of_its_spin_eV": 0.0, "distance_to_the_valence_top_of_the_other_spin_eV": 1.77}, "structure": {"cell": {"a": 10.024, "c": 7.146}, "sites": [["Cs", "2a", 0, 0, 0], ["Cs", "4h", 0.1774, 0.6774, 0.5], ["Nb", "2d", 0, 0.5, 0], ["Cl", "2b", 0, 0, 0.5], ["Cl", "4g", 0.1714, 0.6714, 0], ["Cl", "8k", 0.3798, 0.8798, 0.2383]], "relaxed_in": "r²SCAN+rVV10", "starting_structure": "a calculated one from the Alexandria database"}, "ground_state": {"method": "r²SCAN+rVV10", "program": "dft", "energy_above_hull_meV_per_atom": 37, "magnetic_order": "ferromagnetic", "kind_of_order_is_decided_in_this_method": false}, "notes_on_the_results": {"notes": ["Holes, whose edge lies at M: 160 mₑ in the ab plane and 6.55 along c, with a harmonic mean of 18.2. Their density-of-states mass, that of one band with both spins which would hold as many carriers as all their valleys do, is 8.79 mₑ. Two bands of one spin meet at the edge, to within 5 meV. The other spin's edge lies about 1.77 eV lower.", "The gap of these bands, 0.41 eV, is well under HSE06's, 1.56, so their edges may be other states than the real ones, or have other shapes.", "A check of the slopes at some points suggests that the interpolation makes the electrons about 13% too heavy.", "The remaining notes are on the crystal's structure and ground state.", "The magnetic order is undecided, since the lowest states are too close to rank with confidence. The spins lie 7.1 Å or more apart and hardly couple, so they would be paramagnetic at all but the lowest temperatures.", "The gap depends on the order: in r²SCAN+rVV10 and on the same k-points, another state, with opposed spins and no net moment, has a gap that is 0.13 eV wider."]}, "run_times": {"this_property": ["r²SCAN+rVV10 single point with band energies, 5 runs (22 atoms, 72 k-points, spin-polarised): from 33 s (bands at 82 k-points) to 3.5 min (bands at 320 k-points) on 16 vCPUs, summing to 8.1 min.", "BoltzTraP2, band interpolation and Boltzmann transport (22 atoms, 8 bands, 170 irreducible k-points): 4 s on 4 vCPUs (AMD EPYC).", "Together these used 2.2 vCPU-hours."]}}